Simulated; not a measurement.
{"formula": "Y5Ru4Pd", "space_group": "P4/mmm", "property": "optical response and colour of a metal", "method": {"name": "r²SCAN", "program": "dft", "known_error": "In our tests on 21 metals, its reflectance near 633 nm missed the measured one by 4 percentage points in the median, but by 19 to 28 in copper, TiN and AuAl₂, and in an earlier test by 38 in VN."}, "notes": ["The spectrum is that of independent particles, without local fields or spin–orbit coupling. The free electrons' damping isn't calculated, but taken as 0.1 eV. The transitions between bands are smeared by 0.1 eV, and their lifetimes, which would smooth peaks and dips, are left out.", "A reflectance is a flat surface's at normal incidence, and the colour is that of its mirror reflection in daylight. They and ε are means over polarisations. The film is free-standing and has that mean ε, and the sunlight is AM1.5G. The sphere is far smaller than the wavelength, and a value for a range is a mean over photon energy.", "The lowest plasmon is taken as the first energy at which ε₁ rises through zero with an ε₂ under 2, or under 5 if that zero is sharp. The strongest peak of energy loss can lie far higher. Over 8 eV ε₁ often grazes zero, so the plasmon can be many eV wide, and another zero could have counted. Its energy hasn't been tested against measurement."], "structure": {"cell": {"a": 3.417, "c": 17.002}, "sites": [["Y", "1a", 0, 0, 0], ["Y", "2g", 0, 0, 0.198], ["Y", "2g", 0, 0, 0.3943], ["Ru", "2h", 0.5, 0.5, 0.0996], ["Ru", "2h", 0.5, 0.5, 0.3005], ["Pd", "1d", 0.5, 0.5, 0.5]], "relaxed_in": "r²SCAN", "starting_structure": "a calculated one from the Alexandria database"}, "values": {"unscreened_plasma_energy_of_free_electrons_eV": 5.23, "least_unscreened_plasma_energy_over_polarisations_eV": 5.02, "polarisation_of_plasmon_and_onset": "none, as they are those of the mean ε", "lowest_plasmon_eV": 11.48, "interband_onset_eV": null, "reflectance_percent": {"450 nm": 40, "550 nm": 43, "633 nm": 54, "650 nm": 55}, "permittivity_at_633_nm": {"ε1": -3.5, "ε2": 12}, "interband_ε2": {"0.5 eV": 46, "0.75 eV": 24, "1 eV": 21, "1.25 eV": 18, "1.5 eV": 15, "2 eV": 11, "3 eV": 11, "5 eV": 9.5}, "plasmonic_quality_−ε1/ε2_at_633_nm": 0.29, "colour_CIELAB": {"L*": 73, "a*": 6, "b*": 6, "C*": 9}, "sunlight_absorbed_by_an_opaque_piece_percent": 41, "daylight_through_a_10_nm_film_percent": 38, "width_of_hyperbolic_range_eV": 0.0, "absorption_of_a_small_sphere_in_water_um2_per_um3": {"400 to 700 nm": 20, "700 to 1350 nm": 6.7}, "mean_interband_ε2_from_800_to_2500_nm": 22}, "ground_state": {"method": "r²SCAN", "program": "dft", "energy_above_hull_meV_per_atom": 17, "magnetic_order": "none"}, "notes_on_the_results": {"notes": ["The free electrons' plasma energy is 5.23 eV (5.3 across c and 5.0 along c). The mean ε₁ first rises through zero at 2.32 eV, but with an ε₂ of 10 that is too damped to count as a plasmon. The lowest zero that is sharp, or has little loss, is the plasmon at 11.48 eV.", "Up to 8 eV, the mean ε₂ of the transitions between bands has a local peak of 15 at 4.3 eV. It is already over 1 at 0.3 eV, the lowest energy that is looked at, so no onset is given. A clear window, in which it stays under 1 just above the plasmon, is looked for only where the plasmon lies under 5 eV.", "At 633 nm, depending on the polarisation, it reflects 52% across c and 56% along c, a contrast of 4 points.", "Between 0.5 and 5 eV, a small sphere of it in water absorbs with its most prominent peak at 3.08 eV, where its cross-section for each volume is 24 μm² per μm³ and ε is 2.5 + 9.2i. By 5 eV that cross-section has risen further, to 57. The sphere's plasmon needs ε₁ near −3.5 and a small ε₂.", "From 2.21 eV to 2.42 eV, ε₁ is negative for one polarisation and positive for another. But to count as hyperbolic it has to be larger in size than ε₂ in both, and no such range is 0.05 eV wide. Within that stretch it comes nearest at 2.25 eV, where ε is −1.2 + 12i across c and 0.83 + 6.9i along c."]}, "run_times": {"this_property": ["r²SCAN single point with independent-particle optics (10 atoms, 324 k-points, 162-point k-mesh for the optics, 178 bands, k·p interpolation between the k-points): 2.1 min on 4 vCPUs (AMD EPYC)."]}}